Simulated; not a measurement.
{"series": "Loss of X from Zr(NMe2)X3 as a radical, in the gas", "what_changes": "the ligand X", "about": "These values are gathered from the members' own records, and the series may have further members that aren't given here. A pair of members is compared in the methods that have both. The methods disagree on it if two put it in opposite orders, each by more than any stated margin, and it's otherwise too close to tell if one is within that margin. Signs are counted likewise. A percentage is null where the mean size is within the margin. Agreement between methods doesn't show that they're right.", "quantities": [{"quantity": "the reaction's enthalpy at 298 K, in kJ/mol", "methods_and_checks": ["Single points, in Gaussian bases, on PBE0-D3(BJ) structures, with shared vibrational and spin–orbit terms. CCSD(T) is in a triple-zeta basis, with MP2's correction to quadruple zeta. A member may never have been made. The check that follows covers only the members that are marked as within it. On 30 measured transition metals' bond enthalpies (nearly all to F, Cl or methyl, and none of them to Zr or Hf), ωB97M-V is off by a mean of 18 kJ/mol (4.8%), and passes the marks that were set beforehand."], "members": [{"member": "ZrCl3(NMe2) (X = Cl)", "ωB97M-V": 487.5, "PBE0-D3(BJ)": 483.2, "r²SCAN-D4": 488.8, "ωB97M(2)": 486.2, "CCSD(T)": 481.4}, {"member": "Zr(NH2)3(NMe2) (X = NH2, amido)", "ωB97M-V": 416.1, "PBE0-D3(BJ)": 397.8, "r²SCAN-D4": 390.1, "ωB97M(2)": 414.5, "CCSD(T)": 410.0}, {"member": "Zr(NMe2)(OH)3 (X = OH, hydroxo)", "ωB97M-V": 518.7, "PBE0-D3(BJ)": 501.4, "r²SCAN-D4": 501.8, "ωB97M(2)": 516.5, "CCSD(T)": 514.9}, {"member": "Zr(NMe2)(OMe)3 (X = OMe, methoxo)", "ωB97M-V": 464.0, "PBE0-D3(BJ)": 445.2, "r²SCAN-D4": 440.4, "ωB97M(2)": 466.6, "CCSD(T)": 470.1}, {"member": "Zr(NMe2)(OiPr)3 (X = OiPr, isopropoxo)", "ωB97M-V": 479.1, "PBE0-D3(BJ)": 461.2, "r²SCAN-D4": 454.7, "ωB97M(2)": 480.4, "CCSD(T)": 484.7}], "agreement": {"margin": 4.0, "all methods": {"on_each_member's_sign": {"agree": 5, "disagree": 0}, "on_each_pair's_order": {"agree": 9, "disagree": 0, "too_close_to_tell": 1}}, "PBE0-D3(BJ) against ωB97M-V": {"on_each_member's_sign": {"agree": 5, "disagree": 0}, "on_each_pair's_order": {"agree": 10, "disagree": 0}, "mean_difference": -15.3, "mean_absolute_difference_as_percent_of_the_mean_size": 3.2, "mean_absolute_difference_in_changes_between_members_as_percent_of_their_mean_size": 13.1}, "r²SCAN-D4 against ωB97M-V": {"on_each_member's_sign": {"agree": 5, "disagree": 0}, "on_each_pair's_order": {"agree": 10, "disagree": 0}, "mean_difference": -17.9, "mean_absolute_difference_as_percent_of_the_mean_size": 3.9, "mean_absolute_difference_in_changes_between_members_as_percent_of_their_mean_size": 27.2}, "ωB97M(2) against ωB97M-V": {"on_each_member's_sign": {"agree": 5, "disagree": 0}, "on_each_pair's_order": {"agree": 10, "disagree": 0}, "mean_difference": -0.24, "mean_absolute_difference_as_percent_of_the_mean_size": 0.4, "mean_absolute_difference_in_changes_between_members_as_percent_of_their_mean_size": 5.5}, "CCSD(T) against ωB97M-V": {"on_each_member's_sign": {"agree": 5, "disagree": 0}, "on_each_pair's_order": {"agree": 9, "disagree": 0, "too_close_to_tell": 1}, "mean_difference": -0.86, "mean_absolute_difference_as_percent_of_the_mean_size": 1.2, "mean_absolute_difference_in_changes_between_members_as_percent_of_their_mean_size": 15.8}}}, {"quantity": "the length of the bond that breaks, in Å", "methods_and_checks": ["Relaxed in PBE0-D3(BJ), in the DFT code. On 33 measured gas-phase bond lengths, PBE0-D3(BJ) is off by a mean of 0.009 Å (0.5%), and passes the marks that were set beforehand."], "members": [{"member": "ZrCl3(NMe2) (X = Cl)", "PBE0-D3(BJ)": 2.353}, {"member": "Zr(NH2)3(NMe2) (X = NH2, amido)", "PBE0-D3(BJ)": 2.056}, {"member": "Zr(NMe2)(OH)3 (X = OH, hydroxo)", "PBE0-D3(BJ)": 1.947}, {"member": "Zr(NMe2)(OMe)3 (X = OMe, methoxo)", "PBE0-D3(BJ)": 1.933}, {"member": "Zr(NMe2)(OiPr)3 (X = OiPr, isopropoxo)", "PBE0-D3(BJ)": 1.939}]}]}